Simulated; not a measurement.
{"formula": "AgRu(SO4)2", "space_group": "C2/m", "property": "infrared spectrum", "method": {"name": "r²SCAN, from the harmonic vibrations at Γ and the Born charges, with those charges from Berry phases, and with the electronic permittivity in HSE06", "program": "dft", "known_error": "In our tests of r²SCAN on 200 measured infrared and Raman lines of 41 crystals, half of the frequencies were within 1.6% and nine in ten within 7%, soft ones worst, but no intensity was compared with a measurement; none of those tests was on a magnet."}, "notes": ["In our tests HSE06's electronic permittivity was 5% below the measured one in MnO, and 7 to 25% below PBEsol+U's in four oxides.", "By symmetry, the optical modes are 9Ag + 6Bg, seen in Raman spectra alone; and 7Au + 11Bu, seen in infrared spectra alone.", "Only a few kinds of bond are examined in naming a mode's motion, so it may also stretch others.", "The magnetic order has less symmetry than the atoms, and the modes are averaged over its domains, so any splitting that it causes is left out.", "The lines are at their harmonic, transverse frequencies. Stability away from Γ wasn't calculated. Intensities are areas, averaged over directions and for a mole of the formula as it's written. A relative one has the largest as 100, and is null where symmetry forbids the line. Brackets give the direction of the field that is absorbed. Only the main shares of the kinetic energy are given.", "The remaining notes are on the crystal's structure and ground state.", "r²SCAN can choose the wrong magnetic order, or give one to a crystal that really has none."], "caution": "The crystal's structure or ground state is in some doubt; see the notes after the results.", "structure": {"cell": {"a": 8.05, "b": 5.175, "c": 7.312, "beta": 89.38}, "sites": [["Ag", "2a", 0, 0, 0], ["Ru", "2c", 0, 0, 0.5], ["S", "4i", 0.3619, 0, 0.2859], ["O", "4i", 0.252, 0, 0.4476], ["O", "4i", 0.2829, 0, 0.1099], ["O", "8j", 0.0248, 0.2666, 0.7026]], "relaxed_in": "r²SCAN", "starting_structure": "a calculated one, made by putting other elements into a structure from the Materials Project or the Crystallography Open Database and relaxing it with the learned potential PET-OMat"}, "values": {"infrared_active_lines": 18, "strongest_line_cm-1": 883, "its_intensity_km_per_mol": 3833, "total_intensity_km_per_mol": 9957, "highest_polar_longitudinal_frequency_cm-1": 1282, "lines": [{"frequency_cm-1": 44, "symmetry": "Au (∥ b)", "relative_intensity": 0, "raman_active": false, "kinetic_energy": "Ag 71%"}, {"frequency_cm-1": 75, "symmetry": "Bu (⊥ b)", "relative_intensity": 0, "raman_active": false, "kinetic_energy": "Ag 71%"}, {"frequency_cm-1": 78, "symmetry": "Bg", "relative_intensity": null, "raman_active": true, "kinetic_energy": "O 99%", "motion": "turns SO₄ groups"}, {"frequency_cm-1": 116, "symmetry": "Bu (⊥ b)", "relative_intensity": 1, "raman_active": false, "kinetic_energy": "Ag 66%, O 21%"}, {"frequency_cm-1": 126, "symmetry": "Ag", "relative_intensity": null, "raman_active": true, "kinetic_energy": "O 78%, S 22%", "motion": "shifts SO₄ groups"}, {"frequency_cm-1": 130, "symmetry": "Au (∥ b)", "relative_intensity": 0, "raman_active": false, "kinetic_energy": "O 95%", "motion": "turns SO₄ groups"}, {"frequency_cm-1": 187, "symmetry": "Bg", "relative_intensity": null, "raman_active": true, "kinetic_energy": "O 78%, S 22%", "motion": "shifts SO₄ groups"}, {"frequency_cm-1": 194, "symmetry": "Bu (⊥ b)", "relative_intensity": 2, "raman_active": false, "kinetic_energy": "O 67%, Ru 20%", "motion": "turns SO₄ groups"}, {"frequency_cm-1": 195, "symmetry": "Ag", "relative_intensity": null, "raman_active": true, "kinetic_energy": "O 69%, S 31%", "motion": "shifts SO₄ groups"}, {"frequency_cm-1": 202, "symmetry": "Au (∥ b)", "relative_intensity": 0, "raman_active": false, "kinetic_energy": "O 95%", "motion": "turns SO₄ groups"}, {"frequency_cm-1": 256, "symmetry": "Bg", "relative_intensity": null, "raman_active": true, "kinetic_energy": "O 97%", "motion": "turns SO₄ groups"}, {"frequency_cm-1": 284, "symmetry": "Au (∥ b)", "relative_intensity": 15, "raman_active": false, "kinetic_energy": "Ru 52%, O 46%"}, {"frequency_cm-1": 291, "symmetry": "Bu (⊥ b)", "relative_intensity": 5, "raman_active": false, "kinetic_energy": "Ru 58%, O 30%"}, {"frequency_cm-1": 332, "symmetry": "Ag", "relative_intensity": null, "raman_active": true, "kinetic_energy": "O 84%, S 16%", "motion": "turns SO₄ groups"}, {"frequency_cm-1": 416, "symmetry": "Bu (⊥ b)", "relative_intensity": 2, "raman_active": false, "kinetic_energy": "O 44%, Ru 43%", "motion": "stretches Ru–O"}, {"frequency_cm-1": 431, "symmetry": "Ag", "relative_intensity": null, "raman_active": true, "kinetic_energy": "O 97%", "motion": "bends SO₄ groups"}, {"frequency_cm-1": 445, "symmetry": "Bu (⊥ b)", "relative_intensity": 1, "raman_active": false, "kinetic_energy": "O 93%", "motion": "bends SO₄ groups"}, {"frequency_cm-1": 487, "symmetry": "Bg", "relative_intensity": null, "raman_active": true, "kinetic_energy": "O 99%", "motion": "bends SO₄ groups"}, {"frequency_cm-1": 502, "symmetry": "Au (∥ b)", "relative_intensity": 5, "raman_active": false, "kinetic_energy": "O 95%", "motion": "bends SO₄ groups"}, {"frequency_cm-1": 570, "symmetry": "Bg", "relative_intensity": null, "raman_active": true, "kinetic_energy": "O 68%, S 32%", "motion": "bends SO₄ groups"}, {"frequency_cm-1": 571, "symmetry": "Ag", "relative_intensity": null, "raman_active": true, "kinetic_energy": "O 74%, S 26%", "motion": "bends SO₄ groups"}, {"frequency_cm-1": 581, "symmetry": "Bu (⊥ b)", "relative_intensity": 4, "raman_active": false, "kinetic_energy": "O 77%, S 22%", "motion": "bends SO₄ groups"}, {"frequency_cm-1": 583, "symmetry": "Au (∥ b)", "relative_intensity": 0, "raman_active": false, "kinetic_energy": "O 66%, S 29%", "motion": "bends SO₄ groups"}, {"frequency_cm-1": 683, "symmetry": "Ag", "relative_intensity": null, "raman_active": true, "kinetic_energy": "O 80%, S 20%", "motion": "bends SO₄ groups"}, {"frequency_cm-1": 692, "symmetry": "Bu (⊥ b)", "relative_intensity": 7, "raman_active": false, "kinetic_energy": "O 77%, S 20%", "motion": "bends SO₄ groups"}, {"frequency_cm-1": 838, "symmetry": "Bg", "relative_intensity": null, "raman_active": true, "kinetic_energy": "O 58%, S 42%", "motion": "stretches S–O antisymmetrically"}, {"frequency_cm-1": 883, "symmetry": "Au (∥ b)", "relative_intensity": 100, "raman_active": false, "kinetic_energy": "O 56%, S 44%", "motion": "stretches S–O antisymmetrically"}, {"frequency_cm-1": 919, "symmetry": "Bu (⊥ b)", "relative_intensity": 24, "raman_active": false, "kinetic_energy": "O 86%", "motion": "stretches S–O"}, {"frequency_cm-1": 950, "symmetry": "Ag", "relative_intensity": null, "raman_active": true, "kinetic_energy": "O 91%", "motion": "stretches S–O"}, {"frequency_cm-1": 1064, "symmetry": "Bu (⊥ b)", "relative_intensity": 56, "raman_active": false, "kinetic_energy": "O 71%, S 29%", "motion": "stretches S–O antisymmetrically"}, {"frequency_cm-1": 1092, "symmetry": "Ag", "relative_intensity": null, "raman_active": true, "kinetic_energy": "O 71%, S 29%", "motion": "stretches S–O antisymmetrically"}, {"frequency_cm-1": 1220, "symmetry": "Bu (⊥ b)", "relative_intensity": 36, "raman_active": false, "kinetic_energy": "O 59%, S 41%", "motion": "stretches S–O antisymmetrically"}, {"frequency_cm-1": 1278, "symmetry": "Ag", "relative_intensity": null, "raman_active": true, "kinetic_energy": "O 56%, S 44%", "motion": "stretches S–O antisymmetrically"}]}, "ground_state": {"method": "r²SCAN", "program": "dft", "energy_above_hull_meV_per_atom": 0, "magnetic_order": "antiferromagnetic"}, "notes_on_the_results": {"notes": ["The Born charges, as means over directions and each element's atoms, are 1.48 for Ag, 3.30 for Ru, 4.34 for S and −1.68 for O. A line's dipole needn't follow from the mean Born charges, since their principal values run from 1.18 to 1.91 for Ag, from 2.74 to 3.96 for Ru, from 3.35 to 5.37 for S and from −3.64 to −0.70 for O.", "The remaining notes are on the crystal's structure and ground state.", "Without a U, the gap in r²SCAN of a compound with moments on an open d shell can be several times too narrow.", "The ground state leaves out spin–orbit coupling, which is strong on Ru, and can change or remove the moments, and with them the order and any gap."]}, "run_times": {"this_property": ["r²SCAN finite-difference Γ-point phonons with their ground state (24 atoms, 144 k-points, spin-polarised): 22 min on 16 vCPUs (AMD EPYC).", "r²SCAN single point with Berry-phase polarisation, 37 runs (24 atoms, 200 k-points, spin-polarised): 30 to 94 s each on 16 vCPUs (AMD EPYC), summing to 46 min.", "HSE06 single point (24 atoms, 32 k-points, spin-polarised): 70 s on 16 vCPUs (AMD EPYC).", "HSE06 DFPT permittivity and Born charges with their ground state (24 atoms, 32 k-points, further k-points of its own for the field's response, spin-polarised): 8.8 min on 32 vCPUs (AMD EPYC).", "Together these used 23 vCPU-hours."]}}